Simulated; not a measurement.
{"formula": "Li2VO2(PO4)", "space_group": "Pna2_1", "property": "orbital make-up of the electronic states", "method": {"name": "r²SCAN, with Löwdin's projections of the states", "program": "our DFT code", "known_error": "In our tests on 61 crystals, our DFT code and VASP agreed within 0.05 eV on a centre and 1 point on a share nine times in ten, but another choice of orbitals often changes a share by 10 to 60% of itself, and typically moves a centre by 0.1 eV, or by 0.3 for an early metal's d and 0.7 for a metal's p."}, "notes": ["Our DFT code projects the states on free atoms' orbitals, made orthogonal by Löwdin's method, and our own script averages over energy, so counts and shares are approximate.", "A shell's centre is the mean energy of the middle 80% of its filled states, over all its element's atoms, and its marks are the means around their 10% and 90% points. Its count includes its share of the bonds, so a formally empty shell has one too.", "What a shell has below the lowest energy that is counted, as in the 2s bands of N, O and F, is left out, so its count can be short.", "Energies are from the valence-band top, and states are counted down to −12 eV. A shell may have gaps between its marks, so its centre is a mean and needn't be a level. Weight in a distant band can pull a mark far out, and the centre too.", "The shares of the highest filled and the lowest empty state are means over any states that are degenerate with them. Those within 0.3 eV can differ, since a flatter band nearby can outweigh that state.", "The rest of the states lies in shells that aren't named, such as most elements' outer s, or in no orbital, as between the atoms. Most metals' empty p shells aren't projected on, so their neighbours' counts and shares take in part of that weight.", "The remaining notes are on the crystal's structure and ground state.", "In a chromate or an alkali metal's vanadate, the gap in r²SCAN can be too wide, as four were by 15 to 23% in our tests."], "values": {"filled_shells": {"V 3d": {"electrons_per_atom": 2.9, "centre_eV": -2.78, "lower_mark_eV": -4.7, "upper_mark_eV": -1.2}, "P 3p": {"electrons_per_atom": 1.0, "centre_eV": -4.93, "lower_mark_eV": -5.6, "upper_mark_eV": -2.4}, "O 2p": {"electrons_per_atom": 4.9, "centre_eV": -2.33, "lower_mark_eV": -5.4, "upper_mark_eV": -0.4}}, "shares_within_0.3_eV_of_the_valence_band_top_percent": {"O 2p": 98, "V 3d": 1, "the rest": 1}, "shares_within_0.3_eV_of_the_conduction_band_bottom_percent": {"V 3d": 71, "O 2p": 25, "P 3p": 1, "the rest": 3}, "shares_of_the_highest_filled_state_percent": {"O 2p": 98, "V 3d": 1, "the rest": 1}, "shares_of_the_lowest_empty_state_percent": {"V 3d": 73, "O 2p": 22, "P 3p": 1, "the rest": 4}}, "structure": {"cell": {"a": 10.295, "b": 4.63, "c": 8.52}, "sites": [["Li", "4a", 0.0885, 0.0262, 0], ["Li", "4a", 0.1317, 0.5343, 0.2976], ["V", "4a", 0.1094, 0.481, 0.6792], ["P", "4a", 0.2181, 0.0827, 0.4809], ["O", "4a", 0.0121, 0.2992, 0.1501], ["O", "4a", 0.0489, 0.2564, 0.8064], ["O", "4a", 0.0817, 0.232, 0.4894], ["O", "4a", 0.2125, 0.7361, 0.1182], ["O", "4a", 0.215, 0.757, 0.49], ["O", "4a", 0.221, 0.6876, 0.8236]], "relaxed_in": "r²SCAN", "starting_structure": "a calculated one from the Materials Project"}, "ground_state": {"method": "r²SCAN", "program": "our DFT code", "energy_above_hull_meV_per_atom": 4, "magnetic_order": "none"}, "run_times": {"this_property": ["Our DFT code, r²SCAN single point with density of states (40 atoms, 54 k-points, 504-point k-mesh for the density of states): 2.1 min on 16 vCPUs (AMD EPYC)."]}}